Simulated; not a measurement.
{"formula": "InAs", "space_group": "F-43m", "property": "a dopant's or impurity's charge states, levels and formation energy", "of": {"defect": "interstitial Cl"}, "series": ["Guests between the atoms in InAs (F-43m)", "Cl between the atoms in different crystals"], "results": {"r²SCAN+rVV10": {"method": {"name": "r²SCAN+rVV10 supercell at one k-point, searched from several starting structures in PBEsol, corrected for its size, and set against HSE06's band edges, with the energies of the states that are stable or nearly so from a larger supercell of 128 atoms at four k-points", "program": "VASP 6.6.1 for the supercells and the alignment of the band edges, and our DFT code for the host's permittivities, gap in HSE06 and competing phases, with our own scripts for the search, the relaxations and the size correction", "known_error": "As it's run here, against 10 measured levels of interstitials (all in Si or Ge), this method was 0.08 eV off on average, or 7% of the gap (18% at worst), where guessing mid-gap is 27% off. Any that it didn't find in the gap (2) count as at its edge. That passed our mark. For impurities of all sorts it missed our pass mark in Ge, since it lacked over a fifth of the levels and it often mistook the change from one guest to another: 29 levels were 24% of the gap off on average, and mostly too high. The tests of the method as it's run here weren't blind: the calculation, and our rules for which values count, were refined after results on those cases had been seen, though nothing was fitted to them. Formation energies were checked only for 8 interstitial 3d metals in Si, and were 0.43 eV (16%) from measured ones on average, and mostly too low.", "formation_energies": "They are VASP's, all lowered by 0.06 eV, which is our DFT code's difference from it on single points at a charge of +1, each with its own elements. That is because VASP's PAW files here are lighter."}, "values": {"host_band_gap_in_HSE06_eV": 0.43, "stable_charges": [1, 0], "transition_levels": [{"charges": "+1/0", "rests_on": "a hydrogen-like model with r²SCAN's band mass", "above_valence_band_eV": 0.42, "below_conduction_band_eV": 0.0, "kind": "shallow donor"}], "formation_energy_with_fermi_level_at_valence_band_top_eV": {"+1": 1.84, "0": 2.27}, "formation_energy_with_fermi_level_in_mid_gap_eV": 2.06, "growth_for_these_energies": {"favours_the_defect": "most", "chemical_potentials_from_elements_at_0_K_eV": {"Cl": -1.71}, "in_equilibrium_with": ["elemental As", "solid InCl₃ (structure by analogy)"]}}, "bader_charges": {"method": "Bader's partition of r²SCAN+rVV10's density in our DFT code, on VASP's structures and spins, in units of e. They are usually much smaller than formal charges.", "by_the_cell's_charge": {"+1": {"guest": -0.62, "nearest_neighbours": [{"element": "In", "count": 1, "mean_charge": 0.92, "in_the_perfect_crystal": 0.84}, {"element": "As", "count": 1, "mean_charge": -0.34, "in_the_perfect_crystal": -0.84}]}}}, "second_code": {"method": "Our DFT code repeated the stable states in r²SCAN+rVV10 as single points on VASP's structures and spins, with its own PAW files and its own energies of the elements. It then searched each for a lower electronic state, with the spin free and the atoms held. The structures, the band edges, any change in a larger supercell and any hydrogen-like estimate are taken from the first calculation, so those aren't checked.", "formation_energy_from_the_elements_in_mid_gap": {"VASP_eV": 0.41, "dft_eV": 0.35, "difference_as_percent": -13.9}, "search_by_charge": {"+1": "It found no state more than 0.05 eV lower."}}}, "HSE06": {"method": {"name": "HSE06 supercell at one k-point, with the atoms relaxed from where r²SCAN+rVV10 left them after a search in PBEsol, and corrected for its size, with r²SCAN+rVV10's changes of energy in a larger supercell of 128 atoms at four k-points", "program": "Our DFT code, after the semilocal runs in VASP 6.6.1, with our own scripts for the search, the relaxations and the size correction", "known_error": "As it's run here, against 9 measured levels of interstitials (all in Si or Ge), this method was 0.13 eV off on average, or 12% of the gap (28% at worst), where guessing mid-gap is 26% off. Any that it didn't find in the gap (2) count as at its edge. That missed our pass mark, since it lacked over a fifth of the levels. It gave no value for 1 more. For impurities of all sorts it missed our pass mark in Ge, since it lacked over a fifth of the levels and it often mistook the change from one guest to another: 30 levels were 24% of the gap off on average, and mostly too high. The tests of the method as it's run here weren't blind: the calculation, and our rules for which values count, were refined after results on those cases had been seen, though nothing was fitted to them."}, "values": {"host_band_gap_eV": 0.43, "stable_charges": [1, 0], "transition_levels": [{"charges": "+1/0", "rests_on": "a hydrogen-like model with r²SCAN's band mass", "above_valence_band_eV": 0.43, "below_conduction_band_eV": 0.0, "kind": "shallow donor"}]}}, "DD-RSH-CAM": {"method": {"name": "DD-RSH-CAM supercell at one k-point, with the atoms relaxed from where r²SCAN+rVV10 left them after a search in PBEsol, and corrected for its size, with r²SCAN+rVV10's changes of energy in a larger supercell of 128 atoms at four k-points", "program": "Our DFT code, after the semilocal runs in VASP 6.6.1, with our own scripts for the search, the relaxations and the size correction", "known_error": "As it's run here, against 9 measured levels of interstitials (all in Si or Ge), this method was 0.23 eV off on average, or 20% of the gap (54% at worst), and mostly too high, where guessing mid-gap is 26% off. Any that it didn't find in the gap (2) count as at its edge. That missed our pass mark, since it lacked over a fifth of the levels. It gave no value for 1 more. For impurities of all sorts it missed our pass mark in Ge, since it lacked over a fifth of the levels and it often mistook the change from one guest to another: 30 levels were 23% of the gap off on average, and mostly too high. The tests of the method as it's run here weren't blind: the calculation, and our rules for which values count, were refined after results on those cases had been seen, though nothing was fitted to them."}, "values": {"host_band_gap_eV": 0.53, "stable_charges": [1, 0], "transition_levels": [{"charges": "+1/0", "rests_on": "a hydrogen-like model with r²SCAN's band mass", "above_valence_band_eV": 0.53, "below_conduction_band_eV": 0.0, "kind": "shallow donor"}]}}}, "agreement": "The functionals r²SCAN+rVV10, HSE06 and DD-RSH-CAM agree that this defect can turn positive (a donor level), and that it is stable at a charge of +1 and 0. A level counts here however deep it is, and needn't dope the crystal. The one level that can be compared is (+1/0): r²SCAN+rVV10, HSE06 and DD-RSH-CAM make it shallow by the same hydrogen-like model, and differ by 2% of the gap. These results aren't independent: the hybrids start from r²SCAN+rVV10's structures and spins, or from each other's, and try no other charge, and r²SCAN+rVV10 takes HSE06's band edges.", "formation_energy_from_the_elements_in_mid_gap": {"about": "The guest comes from its element at 0 K, and any atom that it replaces returns to its own, so no compound limits their chemical potentials. The Fermi level is in the middle of HSE06's gap, and each method has its own lowest charge there. The elements have r²SCAN's structures and magnetic orders in each method, but for weak moments and moves worth under 0.05 eV, and any change that r²SCAN found in a larger supercell is added in each. Unless it's noted otherwise, the r²SCAN and rev-vdW-DF2 values are VASP's, shifted by our DFT code's difference from it on single points in r²SCAN. The HSE06 value comes from the same code and supercells as its levels, with no dispersion forces. The rev-vdW-DF2 value comes from single points in VASP on r²SCAN's structures and spins, at each charge within 0.5 eV of the lowest in r²SCAN. HSE06's and rev-vdW-DF2's formation energies haven't been checked against measurements.", "r²SCAN+rVV10": {"program": "VASP, shifted towards our DFT code", "charge": 1, "energy_eV": 0.35}, "HSE06": {"program": "our DFT code", "charge": 1, "energy_eV": 0.77, "by_charge_with_fermi_level_at_valence_band_top_eV": {"+1": 0.56}}, "rev-vdW-DF2": {"program": "VASP, shifted towards our DFT code", "charge": 1, "energy_eV": 0.26}, "agreement": {"on_the_sign": "they agree", "spread_eV": 0.51, "spread_as_percent_of_the_mean_size": 111}}, "explaining_quantities": {"about": "These are for the first supercell, and the charges that came out stable, except those whose energy is only an estimate. Each functional relaxes from the last one's structure, and stops once it's predicted to gain under 8 meV more (16 in r²SCAN, after its first step), so distances may be a few hundredths of an Å off its own minimum, or still the last one's. One k-point can split bonds that should be equal, by as much as 6% for a soft centre in a narrow gap, and so a splitting of that size doesn't show a real distortion. A guest's move off its site may be false too. Orbitals are Kohn–Sham ones at the supercell's one k-point, which misses the band edges, and count from that functional's own valence-band top with no correction for the cell's charge, so they aren't transition levels. The nearest atoms needn't all be bonded.", "host_band_edges_on_r²SCAN+rVV10's_structure_with_the_mean_potentials_aligned": {"r²SCAN+rVV10": {"valence_band_top_eV": 0.0, "conduction_band_bottom_eV": 0.13}, "HSE06": {"valence_band_top_eV": -0.16, "conduction_band_bottom_eV": 0.26}}, "host_static_permittivity_in_HSE06_principal_values": [14.7, 14.7, 14.7], "r²SCAN+rVV10": {"moments_and_shares": "within VASP's atomic spheres", "by_charge": {"+1": {"nearest_atoms_Å": {"As": [2.47, 3.12], "In": [2.49, 3.18]}, "largest_move_of_a_host_atom_Å": 0.96, "the_cell's_moment_μB": 0, "highest_filled_orbital": {"eV": -0.22, "percent_on_the_guest": 1}, "lowest_empty_orbital": {"eV": 1.45, "percent_on_the_guest": 0}}}}, "HSE06": {"moments_and_shares": "Hirshfeld's and Voronoi's, in our DFT code", "by_charge": {"+1": {"nearest_atoms_Å": {"As": [2.46, 3.12], "In": [2.48, 3.17]}, "largest_move_of_a_host_atom_Å": 0.98, "the_cell's_moment_μB": 0, "highest_filled_orbital": {"eV": -0.28, "percent_on_the_guest": 0}, "lowest_empty_orbital": {"eV": 1.86, "percent_on_the_guest": 0}}}}, "DD-RSH-CAM": {"moments_and_shares": "Hirshfeld's and Voronoi's, in our DFT code", "by_charge": {"+1": {"nearest_atoms_Å": {"As": [2.46, 3.13], "In": [2.48, 3.17]}, "largest_move_of_a_host_atom_Å": 0.97, "the_cell's_moment_μB": 0, "highest_filled_orbital": {"eV": -0.27, "percent_on_the_guest": 0}, "lowest_empty_orbital": {"eV": 1.93, "percent_on_the_guest": 0}}}}}, "structure": {"host": {"relaxed_in": "r²SCAN+rVV10", "relaxed_by": "our DFT code", "cell": {"a": 6.082}, "sites": [["In", "4a", 0, 0, 0], ["As", "4c", 0.25, 0.25, 0.25]], "starting_structure": "a measured one from the Crystallography Open Database"}, "defect_in_r²SCAN+rVV10": {"supercell_vectors_Å": [[9.123, 0.0, -9.123], [0.0, 9.123, -9.123], [9.123, 9.123, 0.0]], "the_16_nearest_atoms_from_the_guest_by_charge_Å": {"+1": [["As", -1.75, -0.03, 1.75], ["In", 0.88, 2.16, -0.88], ["As", 2.19, 0.28, -2.2], ["In", -2.86, -1.35, -0.33], ["In", 0.33, -1.35, 2.86], ["As", 1.85, -2.68, 1.14], ["As", -1.14, -2.69, -1.84], ["In", 0.4, -1.23, -3.43], ["In", 3.44, -1.23, -0.4], ["As", -1.15, 3.3, -1.96], ["As", 1.96, 3.3, 1.15], ["In", 0.39, -4.26, -0.38], ["In", -2.61, 2.27, 2.61], ["As", 1.93, 0.26, 4.17], ["As", -4.17, 0.25, -1.93], ["In", -2.61, 1.72, -3.47]]}}}, "notes": {"on all the methods": ["Charges from +1 to −1 were calculated, in a supercell of 54 atoms whose images lie 12.9 Å apart. There, at one mean-value k-point, away from Γ, VASP relaxed 26 defect structures with PBEsol, and then, with r²SCAN+rVV10, the best at each charge that the defect held. A relaxation stops, often at its first step in the second functional, once it is predicted to gain under 4 meV more in the first or 8 meV in the second (16 after its first step), and that gain is counted. One that runs out of steps may have up to 50 meV left. The size correction (after Kumagai and Oba) uses a static permittivity of 14.7, from our DFT code's perturbation theory with HSE06. Of the structures in PBEsol, 12 began from random places, at a charge of +1. Where PBEsol left other forms near the best there, the lowest few were relaxed in r²SCAN+rVV10 too. Last, three in PBEsol began from the best structure of a nearby charge. That stage found no clearly lower state that is counted. Since the first supercell's size can decide between close structures, three more of them, at a charge of +1, were relaxed in r²SCAN+rVV10 in a larger one too. For the charge +1 such a structure lies 0.13 eV (30% of HSE06's gap) below the earlier choice there, and about level with it in the first supercell. It takes that one's place in both cells. A structure that was replaced didn't go on to the hybrids, in which it could be the lower.", "Only its likeliest places and some random ones were calculated, so a lower one may have been missed.", "A guest that takes a host atom's site, and leaves that atom between the others, can count as this defect too, but the search often misses such forms. The values aren't compared with those of the two as separate defects, which may cost less.", "With so narrow a gap in r²SCAN the bands are far from parabolic, so the band mass is rough, and so is a shallow level's depth.", "Only the nearest neighbours are listed, so longer bonds may be left out.", "Every value leaves out spin–orbit coupling, which in r²SCAN+rVV10 narrows the host's gap by 0.11 eV (80%).", "The host was relaxed with its symmetry kept. On a coarser k-mesh that both codes took, VASP's gap with the supercell's PAW files differs from our DFT code's in HSE06 by −0.006 eV (−1.5%), and in DD-RSH-CAM by −0.042 eV (−7.8%). The conduction-band bottom is set by our DFT code's gap, so depths below it from VASP's cells would change by as much against VASP's own.", "DD-RSH-CAM's share of exact exchange comes from the electronic permittivity in HSE06, since r²SCAN nearly closes the gap, and wasn't made self-consistent. Fitted to the screening in the random-phase approximation on r²SCAN's bands, its inverse range is 1.17 Å⁻¹.", "Spin–orbit coupling closes the host's gap in r²SCAN, or nearly does, and may invert its bands, so that gap's change may understate how far the edges move.", "The search can still miss a lower structure. In 91 settled defects of a random sample, twelve further random starting structures at each charge that they held lowered the least energy at some Fermi level by over 0.1 eV in 11, in r²SCAN's first supercell. The median of those falls was 0.4 eV (17% of the gap), and the largest 1.9 eV. Counting unstable charges too, 27 of 424 states fell by over 0.1 eV. This record's values include no such further random structures.", "To scale any error here, 0.1 eV is 23% of this crystal's gap in HSE06. The tests and other runs of ours that the methods' notes cite mostly used earlier builds of the programs."], "on r²SCAN+rVV10": ["Aligned by the mean electrostatic potential, HSE06's valence-band top lies 0.16 eV below r²SCAN+rVV10's, and its conduction-band bottom 0.14 eV above r²SCAN+rVV10's, whose gap is 0.13 eV with the supercell's settings. Unless it is said below, a deep level stays put while those edges move, so its depth changes by that edge's shift.", "With r²SCAN+rVV10, VASP also relaxed the states that are stable or nearly so in a larger supercell, of 128 atoms whose images lie 17.2 Å apart, and corrected them likewise. That changed their energies by +0.36 eV at +1. In that cell they and the perfect crystal were last relaxed with four k-points in place of one, which by itself changed their energies by up to 0.16 eV. The results include those changes, while the structures are the first cell's. Any other charge takes the change of the nearest one that was repeated, or of that one's earlier structure where the larger cell chose another. Counting from the valence-band top, and with the structures that the larger cell chose, the first cell alone gave (+1/0) shallow, under 0.01 eV from the conduction-band bottom by a hydrogen-like model. A still larger cell might move the formation energy by up to as much again, either way.", "The level (+1/0) is shallow: no deeper state of its electron was found by a search that began in PBEsol, and a hydrogen-like model with a calculated band mass of 0.046 free-electron masses binds it by under 0.01 eV.", "At a charge of +1, it has 1 As at 2.47 Å and 1 In at 2.49 Å, and one As atom has moved 1.0 Å away from it.", "From its element at 0 K, whatever else that would form, it costs 1.71 eV less.", "With the Fermi level at the valence-band top, the formation energy is 3.61 eV at a charge of −1. By these runs that charge is never stable, and in a larger cell the defect may not keep it.", "Cl₂ is taken as no richer than at 1000 K and 1 bar, and all else is at 0 K.", "The chemical potentials rest on energies at 0 K in r²SCAN+rVV10, by our DFT code, of the elements, the host and any competing phases, each relaxed within its symmetry and searched for lower magnetic states in small cells. Those phases were picked from lists of known and predicted crystals by earlier calculations and learned potentials' estimates, so one may have been missed. Unmeasured cells that seem to be only the host with a little of the guest weren't counted.", "The potentials depend on a compound of which our lists have no measured structure. If it isn't really so stable, the defect would usually cost less."], "on HSE06": ["Our DFT code then relaxed the perfect cell and four of the defect's structures in HSE06, on the same lattice but without dispersion forces. The perfect cell's atoms hardly moved. The valence-band top is the perfect cell's highest level, moved by HSE06's step from its k-point to the true top, and the gap of 0.4 eV is HSE06's by our DFT code.", "At each structure's end our DFT code searched for a lower electronic state, with the net spin free. The atoms were held in that search, so it can miss a state that is lower only once they have moved. For the states that count it found none more than 0.03 eV lower.", "With r²SCAN+rVV10, VASP also relaxed the states that are stable or nearly so in a larger supercell, of 128 atoms whose images lie 17.2 Å apart, and corrected them likewise. That changed their energies by +0.36 eV at +1. In that cell they and the perfect crystal were last relaxed with four k-points in place of one, which by itself changed their energies by up to 0.16 eV. HSE06 wasn't run in that cell, and its energies at those charges are given the same changes. Any other charge takes the change of the nearest one that was repeated, or of that one's earlier structure where the larger cell chose another.", "As the Fermi level rises through the gap, the defect's charge goes from +1 to 0. (+1/0) is shallow: no deeper state of its electron was found, and a hydrogen-like model with a calculated band mass of 0.046 free-electron masses binds it by under 0.01 eV. No negative state was found to be stable in the gap.", "Counting from the valence-band top, the study from r²SCAN+rVV10's energies, in the same gap, has (+1/0) shallow, under 0.01 eV from the conduction-band bottom by a hydrogen-like model.", "At a charge of +1, it has 1 As at 2.46 Å and 1 In at 2.48 Å, and one As atom has moved 1.0 Å away from it.", "The defect's own relaxation in HSE06 gained 0.01 eV at +1, 0.00 eV at 0 and 0.00 eV at −1.", "A shallow level's depth isn't the hybrid's own, since the model takes the mass and permittivity that the study in r²SCAN used."], "on DD-RSH-CAM": ["Our DFT code then relaxed the perfect cell and four of the defect's structures in DD-RSH-CAM, on the same lattice but without dispersion forces. The perfect cell's atoms hardly moved. The valence-band top is the perfect cell's highest level, moved by DD-RSH-CAM's step from its k-point to the true top, and the gap of 0.5 eV is DD-RSH-CAM's by our DFT code. DD-RSH-CAM's share of exact exchange falls from 100% at short range to 8% at long range, which is the inverse of the crystal's electronic permittivity, and is half way between at 0.4 Å.", "At each structure's end our DFT code searched for a lower electronic state, with the net spin free. The atoms were held in that search, so it can miss a state that is lower only once they have moved. For the states that count it found none more than 0.03 eV lower.", "With r²SCAN+rVV10, VASP also relaxed the states that are stable or nearly so in a larger supercell, of 128 atoms whose images lie 17.2 Å apart, and corrected them likewise. That changed their energies by +0.36 eV at +1. In that cell they and the perfect crystal were last relaxed with four k-points in place of one, which by itself changed their energies by up to 0.16 eV. DD-RSH-CAM wasn't run in that cell, and its energies at those charges are given the same changes. Any other charge takes the change of the nearest one that was repeated, or of that one's earlier structure where the larger cell chose another.", "As the Fermi level rises through the gap, the defect's charge goes from +1 to 0. (+1/0) is shallow: no deeper state of its electron was found, and a hydrogen-like model with a calculated band mass of 0.046 free-electron masses binds it by under 0.01 eV. No negative state was found to be stable in the gap (though the crossing (+1/−1) lies only 0.41 eV inside the conduction band).", "Counting from the valence-band top, the study from r²SCAN+rVV10's energies, in HSE06's gap of 0.4 eV, has (+1/0) shallow, under 0.01 eV from the conduction-band bottom by a hydrogen-like model.", "At a charge of +1, it has 1 As at 2.46 Å and 1 In at 2.48 Å, and one As atom has moved 1.0 Å away from it.", "The defect's own relaxation in DD-RSH-CAM gained 0.01 eV at +1, 0.00 eV at 0 and 0.00 eV at −1.", "A shallow level's depth isn't the hybrid's own, since the model takes the mass and permittivity that the study in r²SCAN used."]}, "run_times": ["HSE06 single point, with a search for lower states, in our DFT code (54 atoms): 14 s on one H200.", "HSE06 relaxation, with a search for lower states, in our DFT code, 4 runs (54 to 55 atoms): 10 to 27 s each on one H200.", "HSE06 band edges of the host in our DFT code (2 atoms): 5 s on 16 vCPUs (AMD EPYC).", "HSE06 relaxation, with a search for lower states, in our DFT code (55 atoms): 324 s on 8 vCPUs (AMD EPYC).", "DD-RSH-CAM single point, with a search for lower states, in our DFT code (54 atoms): 20 s on one H200.", "DD-RSH-CAM relaxation, with a search for lower states, in our DFT code, 4 runs (54 to 55 atoms): 11 to 46 s each on one H200.", "DD-RSH-CAM band edges of the host in our DFT code (2 atoms): 7 s on 16 vCPUs (AMD EPYC).", "DD-RSH-CAM relaxation, with a search for lower states, in our DFT code (55 atoms): 1,562 s on 8 vCPUs (Intel Xeon).", "HSE06 single point of a reference in our DFT code (2 atoms): 5 s on 8 vCPUs (AMD EPYC).", "r²SCAN+rVV10 single point, with a search for lower states, in our DFT code, 2 runs (54 to 55 atoms): 44 to 135 s each on 8 vCPUs (AMD EPYC, Intel Xeon).", "r²SCAN+rVV10 single point of a reference in our DFT code (2 atoms): 3 s on 8 vCPUs (AMD EPYC)."]}